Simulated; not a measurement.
{"formula": "Sc2SiS", "space_group": "Cmcm", "property": "plasma frequency and Fermi velocity", "method": {"name": "r²SCAN", "program": "The DFT code and BoltzTraP2 26.3.1", "known_error": "In our tests on 28 metals, its plasma frequencies missed the measured ones by 13% in the median and were mostly too high, most of all in the magnets Fe and FeSn, at 1.7 and 2.6 times the measured."}, "notes": ["BoltzTraP2 interpolated the bands from 616 irreducible k-points. The sums over the Fermi surface are at 300 K, without spin–orbit coupling. The plasma frequency is Drude's, unscreened. All electrons are taken to have one mean free path λ, which isn't calculated. Correlations that make electrons heavier are left out."], "structure": {"cell": {"a": 3.81, "b": 20.342, "c": 3.697}, "sites": [["Sc", "4c", 0, 0.0663, 0.25], ["Sc", "4c", 0, 0.3228, 0.25], ["Si", "4c", 0, 0.4586, 0.25], ["S", "4c", 0, 0.1918, 0.25]], "relaxed_in": "r²SCAN", "starting_structure": "a calculated one from the Alexandria database"}, "values": {"plasma_frequency_eV": 3.04, "rms_fermi_velocity_1e5_m_per_s": 3.84, "resistivity_times_mean_free_path_1e-16_ohm_m2": 21.3, "lowest_plasma_frequency_eV": 2.66, "highest_plasma_frequency_eV": 3.55, "resistivity_times_mean_free_path_along_best_axis_1e-16_ohm_m2": 15.0, "resistivity_times_mean_free_path_along_worst_axis_1e-16_ohm_m2": 29.5}, "ground_state": {"method": "r²SCAN", "program": "dft", "energy_above_hull_meV_per_atom": 0, "magnetic_order": "none"}, "notes_on_the_results": {"notes": ["The plasma frequency is 3.55 eV along c, 2.85 along a and 2.66 along b, with a root mean square of 3.04.", "The resistivity times λ is 15.0 × 10⁻¹⁶ Ω m² along c, 24.7 along a and 29.5 along b, with a harmonic mean of 21.3."]}, "run_times": {"this_property": ["r²SCAN single point with band energies (8 atoms, 280 k-points, bands at 102 k-points): 11 s on 4 vCPUs (Intel Xeon).", "r²SCAN single point with band energies, 4 runs (8 atoms, 280 k-points): from 9 s (bands at 265 k-points) to 11 s (bands at 320 k-points) on 16 vCPUs (AMD EPYC), summing to 39 s.", "BoltzTraP2, band interpolation and Boltzmann transport, 3 runs (8 atoms, 5 bands): from 3 s (102 irreducible k-points) to 4 s (616 irreducible k-points) on 4 vCPUs (Intel Xeon), summing to 10 s.", "Together these used 12 vCPU-minutes."]}}